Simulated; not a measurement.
{"subject": "Segregation of N as an interstitial to the coincidence interface of Al3Sc(111) with Si-terminated 3C-SiC(111)", "series": ["Guests as interstitials at the coincidence interface of Al3Sc(111) with Si-terminated 3C-SiC(111), in which the guest changes", "N as an interstitial at the interfaces of Al3Sc (L12), in which the other material or the faces that meet changes"], "method": "Plane-wave PAW r²SCAN, at a cutoff of 510 eV, with no spin–orbit coupling, zero-point energy or entropy. The periodic cell has 200 sites and one guest for every 1.16 nm² of the interface, 11.6 Å from its images. Its size is fixed, and its second interface, whose atoms are held, is 14.0 Å away across the Al3Sc. The learned potential PET-MAD proposed forms at the interface from 66 starts. r²SCAN relaxed 6 of those forms, mostly the likeliest to be lowest. The perfect crystal, in a cell of 108 sites, was searched likewise. Throughout, the perfect crystal included, the guest is an added atom. It may prefer another sort of site, which isn't compared here. A guest beside a vacancy wasn't tried, and a large one may lie lower there. Nor was it tried on the sites of the SiC or inside that, where it may lie lower. Relaxations ran to 0.015 eV/Å, looser than the program's default, on 4 k-points with a Gaussian smearing of 0.25 eV. Each energy is a single point on 20 k-points, at a smearing of 0.15 eV, with a search for lower electronic states, extrapolated to no smearing. In those the program solves a few k-points and interpolates to the rest, which isn't its default, and the search's trials take a coarser mesh. The other cells' meshes are about as dense. The other methods are such single points on r²SCAN's lowest structures, scaled to their own volume of Al3Sc: PBEsol (480 eV, lengths × 0.9961) and RPBE (480 eV, lengths × 1.0128). Neighbours are an element's atoms up to 1.25 times as far as its nearest. A segregation energy is a form's energy less that of the guest's lowest form in the perfect crystal, so a negative one means that the interface binds it. Whether the guest would dissolve or precipitate isn't tested.", "known_errors": "In our tests on 6 cases at interfaces, twice the area moved the lowest segregation energy by 0.04 eV on average (8% of the mean size, and at most 0.11 eV), and the change in the work of separation by 0.07 eV on average (8% of the mean size, and at most 0.18 eV). Harder searches on other potentials found a form over 0.05 eV lower, in the bulk or at the interface, in none of 20 random cases, and on the faces in 4 of 20. None of those tests had a compound wire or SiO2. An added guest in a conducting compound has many forms. ", "lab_check": "Too few measurements could be compared to pass or fail our segregation energies at interfaces. Against the only one, a loosely measured enthalpy at Al's interface with Al₂O₃, r²SCAN bound the guest too weakly, by 57% of the measured size.", "clean_interface": {"method": "r²SCAN", "surface_cells_of_wire_and_partner": [4, 13], "angle_between_their_shortest_lattice_vectors_deg": 13.9, "wire_strain_percent": 0, "partner_principal_strains_percent": [4.1, 4.1], "wire_thickness_A": 14.0, "partner_thickness_A": 10.4, "wire_atoms_in_a_full_layer": 16, "wire_atoms_added_at_the_interface": 0, "wires_outer_layers": [{"atoms": 16, "spacing_from_the_partners_first_layer_A": 2.46}], "pairs_across_the_interface": {"Al-C": {"shortest_A": 3.12}, "Al-Si": {"shortest_A": 2.53, "within_2.78_A": {"pairs_per_nm2": 7.8, "mean_A": 2.61}}, "Sc-C": {"shortest_A": 3.06}, "Sc-Si": {"shortest_A": 2.69, "within_3.37_A": {"pairs_per_nm2": 6.1, "mean_A": 2.88}}}, "work_of_separation_J_m2": 2.43, "work_of_parting_one_layer_within_the_wire_J_m2": 2.27, "found_by": "learned potentials' searches over translations and the number of the wire's formula units, with the lowest forms relaxed in r²SCAN. The orientation and termination were chosen, and the interface was kept sharp."}, "in_the_perfect_crystal": [{"form": "interstitial", "r²SCAN": {"nearest_site_of_the_clean_cell_A": 2.04, "guest_to_neighbours_A": {"Al": [2.02, 2.02, 2.02, 2.02], "Sc": [2.16, 2.16]}, "guest_Voronoi_volume_A3": 8.8, "largest_move_of_the_host_A": 0.12, "guest_Bader_charge_e": -2.69}}, {"form": "interstitial", "r²SCAN": {"nearest_site_of_the_clean_cell_A": 1.68, "guest_to_neighbours_A": {"Al": [1.83, 1.83, 1.84], "Sc": [2.06]}, "guest_Voronoi_volume_A3": 10.4, "largest_move_of_the_host_A": 0.15, "guest_Bader_charge_e": -2.44, "above_the_lowest_eV": 0.7}}], "at_the_interface": [{"form": "interstitial, 0.4 Å from the plane", "such_places_per_nm2": 2.59, "r²SCAN": {"nearest_site_of_the_clean_cell_A": 1.62, "guest_to_neighbours_A": {"Si": [1.73], "Al": [1.85, 1.91], "Sc": [2.1]}, "guest_Voronoi_volume_A3": 10.7, "largest_move_of_the_host_A": 0.24, "guest_Bader_charge_e": -2.42, "segregation_energy_eV": -1.86}}, {"form": "interstitial, 0.3 Å from the plane", "such_places_per_nm2": 2.59, "r²SCAN": {"nearest_site_of_the_clean_cell_A": 1.6, "guest_to_neighbours_A": {"Si": [1.71], "Al": [1.86, 1.91], "Sc": [2.09]}, "guest_Voronoi_volume_A3": 10.7, "largest_move_of_the_host_A": 0.31, "guest_Bader_charge_e": -2.42, "segregation_energy_eV": -1.59}}, {"form": "interstitial, 0.3 Å from the plane", "such_places_per_nm2": 2.59, "r²SCAN": {"nearest_site_of_the_clean_cell_A": 1.39, "guest_to_neighbours_A": {"Si": [1.73], "Al": [1.85, 1.88], "Sc": [2.21]}, "guest_Voronoi_volume_A3": 10.5, "largest_move_of_the_host_A": 0.47, "guest_Bader_charge_e": -2.42, "segregation_energy_eV": -1.47}}, {"form": "interstitial, 0.4 Å from the plane", "such_places_per_nm2": 2.59, "r²SCAN": {"nearest_site_of_the_clean_cell_A": 1.4, "guest_to_neighbours_A": {"Si": [1.74], "Al": [1.83, 1.87], "Sc": [2.31]}, "guest_Voronoi_volume_A3": 10.8, "largest_move_of_the_host_A": 0.42, "guest_Bader_charge_e": -2.44, "segregation_energy_eV": -1.29}}], "lowest_form": {"segregation_energy_eV": {"r²SCAN": -1.86, "PBEsol": -1.45, "RPBE": -1.62}, "agreement": "The methods agree on the sign. In r²SCAN, PBEsol and RPBE the interface binds the guest. They span 0.41 eV, or 22% of the largest."}, "cohesion": {"method": "The cell is parted between its two materials by 13 Å of vacuum, with a dipole correction, and relaxed. The change in the work of separation is the guest's energy on the faces less that in its lowest form at the interface (Rice and Wang's measure), so a positive one strengthens it and a negative one embrittles it. This is ideal brittle parting, with no plasticity, and it matters only as far as the guest gathers there. r²SCAN relaxed 4 of the potential's forms on the faces. The two materials stay joined at the cell's second interface.", "lab_check": "This sort missed its lab check, of the sign of a guest's effect on adhesion. With the guest in the lowest form that counted on either face, r²SCAN (in some cases r²SCAN+rVV10) had the right sign in 12 of 13 cases where it lowers a measured adhesion, and in 6 of 11 where it raises one (3 of 11 before we found values on oxides' faces unsound, and stopped counting them). With the guest kept on the wire's face those were 9 of 13 and 9 of 11. Most of the measurements are loose, and a bare face can be far more reactive than a real one.", "doubts": ["Some of these results are doubtful; see the notes after them."], "with_the_guest_on_the_face_of_the_wire": {"form": "added, 0.8 Å beyond the outermost plane of the face of Al3Sc", "r²SCAN": {"guest_to_neighbours_A": {"Al": [1.82, 1.82], "Sc": [1.96]}, "largest_move_of_the_host_A": 0.21, "guest_Bader_charge_e": -2.2, "change_in_work_function_eV": 0.07, "segregation_energy_eV": -0.64}, "change_in_work_of_separation_eV_per_guest": {"r²SCAN": 1.22, "PBEsol": 1.02, "RPBE": 0.94}, "at_this_coverage": {"r²SCAN": {"J_m2": 0.17, "percent_of_the_clean_work": 7.0}}, "agreement": "The methods agree on the sign. In r²SCAN, PBEsol and RPBE it raises the work of separation of the interface. They span 0.28 eV, or 23% of the largest."}, "with_the_guest_on_the_face_of_the_other_material": {"form": "added, 1.0 Å beyond the outermost plane of the face of SiC", "r²SCAN": {"guest_to_neighbours_A": {"Si": [1.86, 1.86, 1.86], "C": [2.55, 2.55, 2.55]}, "largest_move_of_the_host_A": 0.28, "guest_Bader_charge_e": -2.12, "change_in_work_function_eV": -0.07, "segregation_energy_eV": -0.28}, "change_in_work_of_separation_eV_per_guest": {"r²SCAN": 1.58, "PBEsol": 0.79, "RPBE": 1.0}, "at_this_coverage": {"r²SCAN": {"J_m2": 0.22, "percent_of_the_clean_work": 9.0}}, "agreement": "The methods agree on the sign. In r²SCAN, PBEsol and RPBE it raises the work of this parting, which isn't the easiest. They span 0.79 eV, or 50% of the largest."}, "notes_on_the_results": {"doubts": ["In r²SCAN, PBEsol and RPBE, on the faces, the cell without the guest is magnetic, and the guest can change its moments.", "The clean Al3Sc parts more easily within itself, so this isn't where the joint would break, and its own atoms may also gain by staying on the other face."]}}, "structure": {"about": "The lowest form at the interface, relaxed in r²SCAN, in Å, from the guest outwards. The interface is normal to z.", "cell": [[11.558, 0.0, 0.0], [-5.779, 10.01, 0.0], [-5.779, 3.337, 24.418]], "atoms": "N 0.00 0.00 0.00; Si 0.09 0.26 1.71; Al -1.32 0.80 -1.02; Al 0.21 -1.75 -0.75; Sc 1.70 0.87 -0.88; C 0.59 -1.48 2.29; C -1.65 0.85 2.25; C 1.46 1.56 2.18; Si -0.76 -2.72 1.63; Al 0.25 -0.05 -3.32; Al -2.71 -1.74 -0.89; Si -2.96 -0.44 1.60; Si 2.39 -1.97 1.64; Al 0.38 3.44 -0.93; Al 3.04 -1.83 -0.83; Si -2.12 2.67 1.63; Si 3.29 1.07 1.59; Si 0.95 3.38 1.60; C -2.55 -2.23 2.24; Al -2.53 3.21 -0.84; Al -2.66 -0.09 -3.24; Al -1.22 -2.54 -3.19; Sc -1.15 2.45 -3.29; Sc -4.18 0.67 -0.82; C 3.74 -0.70 2.25; Al 1.71 2.47 -3.26; Sc -1.10 -4.23 -0.79; Sc 1.64 -2.60 -3.22; Si 0.57 -1.48 4.16; Al 3.10 -0.07 -3.24; Si -1.65 0.85 4.14; C -0.78 3.92 2.27; Al 4.49 0.74 -0.88; Si 1.47 1.60 4.11; Al 3.20 3.37 -0.87; Al 1.76 -4.40 -0.88; C -1.21 -0.95 4.75; C -0.36 -4.55 2.18; C 1.91 -0.19 4.73; C 2.79 -3.75 2.27; C -0.31 2.13 4.74; C -4.74 0.12 2.17; Si -2.55 -2.22 4.13; Si -3.89 -3.55 1.62; C -3.89 3.21 2.24; Si 3.70 -0.70 4.13; C 2.30 4.66 2.24; Al -4.08 2.39 -3.21; Si -0.76 3.93 4.14; Si -5.22 1.96 1.59; Sc -1.22 -0.92 -5.60; C 1.00 -3.28 4.75; Al 0.24 1.59 -5.64; Si 5.51 -1.23 1.61; Al 1.67 -0.92 -5.63; C -3.42 1.38 4.73; Al 0.24 -5.09 -3.21; Sc 4.57 2.42 -3.27; Al 5.85 -1.74 -0.90; Al 4.53 -2.56 -3.33; C 2.79 2.89 4.72; Si 2.79 -3.77 4.14; Si -4.75 0.10 4.11; Sc 4.58 -4.24 -1.14; Al -5.48 3.18 -0.88; Al -2.65 1.58 -5.63; Si 4.57 -4.29 1.57; Si -3.88 3.19 4.13; C -2.12 -4.02 4.72; Al 0.23 -3.42 -5.60; C -4.32 -1.69 4.73; Al 3.12 1.59 -5.63; Si 2.32 4.69 4.13; C 4.12 -2.49 4.75; Al 5.99 -0.07 -3.24; Si -4.32 5.01 1.61; Si -1.21 -0.94 6.64; Al 3.12 -5.11 -3.32; Si 1.90 -0.17 6.63; Si -0.30 2.14 6.63; C -2.54 4.45 4.75; C 5.92 -3.00 2.27; Al -4.11 -0.91 -5.63; C 0.56 5.22 4.75; Al -1.21 4.08 -5.66; Al -2.65 -3.41 -5.62; Sc 1.70 4.10 -5.62; C 0.12 0.34 7.25; Sc 4.55 -0.90 -5.62; Al 3.10 -3.42 -5.65; Si 1.01 -3.28 6.64; Si -3.43 1.37 6.63; C -7.00 2.39 2.23; Si 2.79 2.91 6.61; C -0.76 -2.74 7.25; Si 5.90 -3.00 4.14; C -2.99 -0.43 7.25; C 2.34 -1.99 7.24; C 3.23 1.11 7.21; C -2.08 2.65 7.23; Si -2.10 -4.02 6.63; Sc -4.11 4.07 -5.60; Al -5.54 1.58 -5.63; C 1.02 3.44 7.22; C -6.53 0.60 4.72; Si -4.33 -1.70 6.63; Al -1.22 0.74 -7.98; Al 0.24 -1.75 -7.98; Si 4.12 -2.49 6.63; Sc 1.69 0.76 -8.02; C -5.66 3.68 4.72; Si -2.54 4.45 6.63; Si -6.99 2.39 4.12; Si 0.56 5.22 6.63; Sc 7.41 -2.54 -3.29; Al 6.05 -5.05 -3.33; Al 7.45 -4.12 -0.85; Al -2.64 -1.77 -7.98; Al 0.22 3.24 -7.99; Si -7.51 4.15 1.59; Al 3.13 -1.74 -8.00; C -3.89 -3.49 7.23; Al 6.01 -3.41 -5.66; Al -2.68 3.25 -7.99; Sc -4.11 0.74 -8.02; C -5.20 1.87 7.20; Si 0.12 0.38 9.15; Sc -1.20 -4.27 -8.01; Al 3.12 3.25 -7.99; Si -6.13 5.47 4.11; Al 1.68 -4.25 -7.98; Al 4.57 0.74 -7.99; Si -6.55 0.60 6.61; C -1.21 5.73 7.26; Si -5.65 3.67 6.61; C -6.12 -1.20 7.22; Si -0.73 -2.75 9.15; Si 2.35 -1.93 9.12; Si -3.02 -0.44 9.15; Si -2.13 2.64 9.12; Si 3.23 1.16 9.11; C -4.31 4.94 7.23; Si 1.04 3.45 9.12; Al -6.98 4.09 -5.62; C 0.59 -1.41 9.80; C 1.45 1.69 9.69; C -1.70 0.86 9.80; Al 6.02 -1.77 -7.99; Sc 4.57 -4.26 -8.02; Al -5.54 3.25 -7.99; Al 0.21 -0.05 -10.32; C -2.52 -2.26 9.80; C 3.64 -0.65 9.69; Si -3.85 -3.53 9.12; C -0.73 3.96 9.81; Al -2.68 -0.14 -10.32; Si -5.25 1.86 9.11; Al -1.16 -2.60 -10.32; Sc -1.30 2.41 -10.37; Al 8.93 -5.03 -3.20; Al 1.65 2.42 -10.39; Sc 1.73 -2.52 -10.37; C -4.81 0.05 9.69; Al 3.16 -0.05 -10.38; Si -1.21 5.74 9.16; C -3.88 3.12 9.69; Si -6.13 -1.19 9.12; C -7.43 4.20 7.20; Si -4.31 4.93 9.12; Al -4.15 2.41 -10.38; Sc 4.57 2.40 -10.34; Al 0.26 -5.08 -10.38; Al 4.60 -2.56 -10.31; Al 7.47 -4.27 -7.99; C 5.87 -2.97 9.81; Al 0.23 -0.31 11.81; Al 3.07 -5.10 -10.31; C -2.99 6.21 9.81; Sc -1.14 2.35 11.71; Al 1.72 2.12 11.69; Al 6.02 -0.13 -10.38; Al -2.47 0.00 11.81; Sc 1.60 -2.64 11.71; C -6.99 2.40 9.63; Al -1.39 -2.50 11.81; Al 3.39 -0.25 11.72; Si -7.39 4.18 9.11; Al 0.12 4.79 11.70; C -6.04 5.46 9.69; Sc -4.09 -2.52 11.71; Al -4.10 2.70 11.72; Al -5.32 0.07 11.69; Al 4.72 -2.65 11.70; Al 6.03 -5.15 -10.31; Al -2.69 5.06 11.70; Sc 7.50 -2.68 -10.37; Sc -6.99 2.40 11.82; Al -5.80 5.01 11.69; C -9.17 4.73 9.69; Al 8.92 -5.15 -10.38; Al -8.69 4.75 11.72"}, "run_times": ["relaxations with the learned potential PET-MAD, which propose the guest's sites, 3 runs (108 to 200 atoms): 170 to 335 s each on 16 vCPUs (AMD EPYC, Intel Xeon).", "r²SCAN relaxation, 13 runs (108 to 201 atoms): 79 to 597 s each on 8 vCPUs (AMD EPYC, Intel Xeon).", "r²SCAN single point, with a search for lower electronic states, in the DFT code, 3 runs (108 to 109 atoms): 355 to 442 s each on 8 vCPUs (AMD EPYC).", "PBEsol stresses of the perfect crystal, for its lattice, in the DFT code (4 atoms): 5 s on 16 vCPUs (AMD EPYC).", "PBEsol single point, with a search for lower electronic states, in the DFT code, 2 runs (108 to 109 atoms): 115 to 137 s each on 8 vCPUs (AMD EPYC).", "RPBE stresses of the perfect crystal, for its lattice, in the DFT code (4 atoms): 5 s on 16 vCPUs (AMD EPYC).", "RPBE single point, with a search for lower electronic states, in the DFT code, 2 runs (108 to 109 atoms): 137 to 166 s each on 8 vCPUs (AMD EPYC).", "r²SCAN single point, with a search for lower electronic states, in the DFT code, 5 runs (200 to 201 atoms): 420 to 726 s each on 16 vCPUs (AMD EPYC, Intel Xeon).", "PBEsol single point, with a search for lower electronic states, in the DFT code, 5 runs (200 to 201 atoms): 22 to 49 s each on one H200.", "RPBE single point, with a search for lower electronic states, in the DFT code, 5 runs (200 to 201 atoms): 23 to 78 s each on one H200.", "r²SCAN relaxation, 10 runs (200 to 201 atoms): 16 to 24 s each on one H200.", "r²SCAN single point, with a search for lower electronic states, in the DFT code, 8 runs (200 to 201 atoms): 32 to 81 s each on one H200."]}